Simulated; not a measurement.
{"material": "Be on InGaAs₂(001)", "family": "semiconductors under one contact", "design": {"semiconductor": "InGaAs2", "face": "(001)", "contact": "Be"}, "name": "Be on InGaAs₂(001)", "semiconductor": "InGaAs2", "semiconductor_face": "(001)", "contact": "Be", "contact_structure": "hcp", "contact_space_group": "P6_3/mmc", "spin": "none, so any magnetic order is left out", "terminating_element": null, "segregated_element": null, "method": "Periodic cells of alternating semiconductor and contact, each with two interfaces and its own orientation of the contact, which takes the strain. The learned potential PET-MAD chose each cell's endings and arrangement. Our DFT code then relaxed all but the semiconductor's middle in r²SCAN (with that build's own PAW datasets, at 480 eV). That build's own runs of the bulk crystals set its energies and levels against tables of the crystals' lattices, energies of formation and HSE06 band edges. Those tables and the comparison with measurements were made beforehand, with older builds of our DFT code. A barrier joins r²SCAN's Fermi level to the bulk's HSE06 band edges through the electrostatic potential in that middle, with spin–orbit coupling in the valence edge. It and the interface energy are means of the cell's two interfaces. The interface energy is against the bulk semiconductor and the strained contact, whose strain energy is the learned potential's, at the chemical potentials given, which are in the middle of any range that is left free, and against the pure element for any added atoms. That with no reservoir has each cell at the potentials that favour it least, of those that the two crystals allow with the difference between the two mixed elements held as given. A relaxation has settled once its forces are under 0.12 eV/Å and the next step promises under 0.03 eV, or once they are under 0.35 eV/Å and two steps have gained under 0.03 eV.", "check_against_measurements": {"summary": "The calculated electron barriers were compared with 84 published values, for cleanly laid metals and a few silicides on 16 semiconductors, and their difference between two semiconductors under one contact was 0.42 eV off (root mean square), or 0.38 eV without two partly finished cases. Diamond, SiC, GaN and ZnO were then set aside, as their barriers had been 0.6 to 1.2 eV off in separate checks of changing the contact, and on the other eleven it was 0.30 eV off, against 0.58 eV for predicting none, with barriers that were 0.16 eV too low on average, and nearly 0.4 eV on ZnS, ZnTe and CdTe. The difference between two contacts on one III–V crystal was worse than predicting none, and so was that between two nitrides or other such compounds on Si or Ge. On Ge, counting a later comparison, six of the seven contacts that were calculated under 0.35 eV measure 0.49 to 0.60. The ordered alloys, InAs, GaSb, AlSb, AlP, BP, BAs, BeTe, CdSe, the polar faces of CdS, compound contacts on any of these but Si and Ge, hole barriers, interface energies and the effect of changing the face are unchecked.", "properties": {"electron barrier": {"bar": "missed, with an error in a change of 0.42 eV, against a bar of 0.40 and 1.50 for predicting no change, once two partly finished cases are counted", "least_change_taken_as_resolved": "0.45 eV"}}, "failed": {"a barrier's change between two contacts on one III–V crystal": "an error in a change of 0.22 eV, against a bar of 0.40 and 0.17 for predicting no change", "a barrier's change between two nitrides or other such compounds on Si or Ge": "an error in a change of 0.36 eV, against a bar of 0.40 and 0.26 for predicting no change"}}, "notes": ["arsenic's chemical potential is against its layers as r²SCAN relaxed them, which lie much further apart than in grey arsenic", "every interface is clean and at 0 K; the search lets the outer 3 to 4 Å of each crystal mix, which for a reactive metal can take up most or all of the contact, as that may be only 11 Å thick", "the search is short and can miss the lowest arrangement, and the barriers have no image lowering or band bending", "the k-mesh is shifted to leave out the zone's centre, so states at a band's very edge aren't sampled; a negative barrier means that the Fermi level lies in the band, and its size is rough", "VASP supplied the band edges' small steps from the k-mesh to the true extrema, and the spin–orbit shift", "the two mixed elements' chemical potentials differ as the energies of formation of InAs and GaAs do, or as nearly as the contact allows", "InGaAs₂ is an ordered crystal, which stands for the alloy with equal parts"], "caution": "Some of these results are doubtful; see the notes after them.", "electron_barrier_eV": -0.17, "hole_barrier_eV": 0.69, "hse06_band_gap_eV": 0.52, "interface_energy_J_per_m2": 1.62, "interface_energy_with_no_reservoir_J_per_m2": 1.71, "values_are": "means over the cells", "cells_without_a_result": 0, "barrier_standard_error_eV": 0.1, "barrier_standard_error_is": "from the 0.14 eV by which such a contact's cells usually scatter", "chemical_potentials_against_the_elements_eV": {"In": -0.36, "Ga": -0.49, "As": -0.36, "Be": 0.0}, "cells": [{"contact_face": "(0001)", "contact_strains_percent": [3.8, -0.1], "area_angstrom2": 69.0, "formula": "As32Be120Ga16In20", "electron_barrier_eV": -0.23, "hole_barrier_eV": 0.75, "interface_energy_J_per_m2": 1.42, "k_mesh": [4, 4, 1], "largest_force_eV_per_angstrom": 0.063, "relaxation_settled": true, "thickest_mixed_layer_angstrom": 0.0, "contact_atoms": 120, "contact_atoms_over_3.6_angstrom_from_the_semiconductors": 90, "structure_from_the_learned_potential": {"lattice_angstrom": [[8.308, -0.0, 0.0], [-0.0, 8.308, 0.0], [-3.698, 2.617, 40.762]], "species": ["Be", "Be", "Be", "Be", "Be", "Be", "Be", "Be", "Be", "Be", "Be", "Be", "Be", "Be", "Be", "Be", "Be", "Be", "Be", "Be", "Be", "Be", "Be", "Be", "Be", "Be", "Be", "Be", "Be", "Be", "In", "In", "In", "In", "As", "As", "As", "As", "Ga", "Ga", "Ga", "Ga", "As", "As", "As", "As", "In", "In", "In", "In", "As", "As", "As", "As", "Ga", "Ga", "Ga", "Ga", "As", "As", "As", "As", "In", "In", "In", "In", "As", "As", "As", "As", "Ga", "Ga", "Ga", "Ga", "As", "As", "As", "As", "In", "In", "In", "In", "As", "As", "As", "As", "Ga", "Ga", "Ga", "Ga", "As", "As", "As", "As", "In", "In", "In", "In", "Be", "Be", "Be", "Be", "Be", "Be", "Be", "Be", "Be", "Be", "Be", "Be", "Be", "Be", "Be", "Be", "Be", "Be", "Be", "Be", "Be", "Be", "Be", "Be", "Be", "Be", "Be", "Be", "Be", "Be", "Be", "Be", "Be", "Be", "Be", "Be", "Be", "Be", "Be", "Be", "Be", "Be", "Be", "Be", "Be", "Be", "Be", "Be", "Be", "Be", "Be", "Be", "Be", "Be", "Be", "Be", "Be", "Be", "Be", "Be", "Be", "Be", "Be", "Be", "Be", "Be", "Be", "Be", "Be", "Be", "Be", "Be", "Be", "Be", "Be", "Be", "Be", "Be", "Be", "Be", "Be", "Be", "Be", "Be", "Be", "Be", "Be", "Be", "Be", "Be"], "cartesian_positions_angstrom": [[0.49, 3.303, -14.335], [6.042, 6.056, -14.322], [3.844, 6.616, -14.334], [5.476, 8.267, -14.327], [2.707, 2.726, -14.32], [7.7, 7.721, -14.328], [1.604, 7.171, -14.317], [7.144, 1.625, -14.318], [4.924, 2.185, -14.321], [1.048, 1.063, -14.316], [4.369, 4.392, -14.318], [2.151, 4.934, -14.308], [3.26, 0.507, -14.309], [6.573, 3.837, -14.3], [8.266, 5.514, -14.309], [2.586, 6.225, -12.597], [1.392, 2.362, -12.575], [5.844, 1.23, -12.554], [6.432, 7.362, -12.528], [7.529, 2.914, -12.536], [4.761, 5.672, -12.535], [3.646, 1.782, -12.535], [7.003, 5.117, -12.509], [4.21, 7.887, -12.504], [0.326, 6.802, -12.512], [8.074, 0.68, -12.507], [0.881, 4.574, -12.476], [5.296, 3.458, -12.473], [3.098, 4.005, -12.463], [1.986, 0.143, -12.427], [6.399, 2.136, -10.306], [2.267, 2.09, -10.308], [1.895, 6.285, -10.299], [6.073, 6.141, -10.296], [0.145, 2.091, -8.692], [4.019, 6.228, -8.681], [4.298, 2.08, -8.672], [8.17, 6.23, -8.664], [-0.002, 0.014, -7.287], [8.317, 4.153, -7.279], [4.164, -0.005, -7.286], [4.152, 4.157, -7.279], [6.236, 8.31, -5.932], [6.235, 4.154, -5.936], [2.081, -0.0, -5.94], [2.081, 4.153, -5.928], [6.231, 6.231, -4.323], [6.231, 2.077, -4.323], [2.077, 6.231, -4.323], [2.077, 2.077, -4.323], [-0.0, 6.231, -2.726], [8.308, 2.077, -2.726], [4.154, 6.231, -2.726], [4.154, 2.077, -2.726], [0.0, 0.0, -1.363], [8.308, 4.154, -1.363], [4.154, -0.0, -1.363], [4.154, 4.154, -1.363], [6.231, 8.308, 0.0], [6.231, 4.154, 0.0], [2.077, -0.0, 0.0], [2.077, 4.154, 0.0], [6.231, 6.231, 1.597], [6.231, 2.077, 1.597], [2.077, 6.231, 1.597], [2.077, 2.077, 1.597], [-0.0, 6.231, 3.195], [8.308, 2.077, 3.195], [4.154, 6.231, 3.195], [4.154, 2.077, 3.195], [0.0, 0.0, 4.557], [8.308, 4.154, 4.557], [4.154, -0.0, 4.557], [4.154, 4.154, 4.557], [6.232, 8.293, 5.931], [6.232, 4.139, 5.929], [2.078, 0.007, 5.929], [2.078, 4.161, 5.931], [6.217, 2.061, 7.519], [6.241, 6.212, 7.518], [2.069, 6.242, 7.518], [2.085, 2.086, 7.518], [-0.002, 2.07, 9.114], [4.156, 6.226, 9.118], [0.002, 6.226, 9.144], [4.152, 2.073, 9.148], [0.01, 4.131, 10.472], [-0.003, 0.009, 10.477], [4.167, 8.288, 10.479], [4.148, 4.165, 10.481], [2.077, 8.156, 11.86], [6.24, 4.278, 11.86], [2.077, 4.004, 11.885], [6.236, 0.125, 11.886], [1.917, 6.06, 13.491], [2.171, 1.88, 13.489], [6.32, 6.373, 13.494], [6.178, 2.252, 13.498], [4.018, 2.043, 15.614], [0.134, 0.928, 15.655], [7.876, 3.139, 15.668], [0.678, 7.041, 15.67], [7.325, 5.332, 15.696], [4.549, 8.121, 15.694], [3.447, 4.264, 15.698], [5.1, 5.901, 15.711], [2.356, 0.374, 15.714], [5.65, 3.699, 15.717], [1.229, 4.802, 15.72], [6.779, 7.577, 15.734], [2.924, 6.486, 15.75], [1.773, 2.632, 15.774], [6.229, 1.443, 15.778], [7.706, 6.619, 17.494], [0.492, 2.193, 17.499], [4.376, 3.305, 17.501], [1.068, -0.004, 17.502], [5.49, 7.187, 17.507], [4.927, 1.092, 17.51], [6.048, 4.972, 17.514], [1.614, 6.084, 17.514], [2.726, 1.651, 17.513], [8.26, 4.412, 17.514], [6.594, 2.756, 17.517], [3.834, 5.523, 17.52], [2.177, 3.886, 17.521], [3.28, 7.751, 17.526], [7.169, 0.535, 17.529], [5.106, 5.912, 19.305], [3.443, 4.249, 19.307], [4.552, 8.125, 19.307], [2.888, 6.466, 19.308], [1.228, 4.808, 19.305], [3.995, 2.034, 19.292], [2.336, 0.375, 19.304], [0.671, 7.021, 19.296], [7.32, 5.356, 19.298], [5.655, 3.694, 19.304], [1.777, 2.59, 19.304], [0.123, 0.928, 19.301], [6.764, 7.568, 19.305], [7.868, 3.138, 19.3], [6.213, 1.478, 19.306], [3.833, 5.521, 21.089], [2.17, 3.859, 21.088], [3.278, 7.736, 21.091], [1.618, 6.075, 21.088], [8.264, 4.412, 21.085], [2.725, 1.644, 21.085], [1.064, 8.29, 21.084], [7.71, 6.626, 21.085], [6.049, 4.966, 21.086], [4.385, 3.304, 21.085], [0.509, 2.196, 21.085], [7.156, 0.535, 21.088], [5.494, 7.182, 21.089], [6.6, 2.749, 21.089], [4.941, 1.09, 21.085], [5.104, 5.908, 22.869], [3.442, 4.245, 22.867], [4.551, 8.124, 22.871], [2.888, 6.461, 22.873], [1.227, 4.8, 22.87], [3.997, 2.03, 22.866], [2.336, 0.369, 22.868], [0.673, 7.015, 22.87], [7.319, 5.352, 22.868], [5.659, 3.692, 22.87], [1.782, 2.584, 22.868], [0.12, 0.921, 22.866], [6.767, 7.568, 22.871], [7.873, 3.137, 22.868], [6.214, 1.476, 22.871], [3.829, 5.514, 24.651], [2.172, 3.856, 24.65], [3.283, 7.73, 24.659], [1.617, 6.071, 24.659], [8.262, 4.405, 24.652], [2.726, 1.638, 24.651], [1.069, 8.286, 24.65], [7.708, 6.619, 24.658], [6.046, 4.964, 24.651], [4.386, 3.302, 24.649], [0.509, 2.193, 24.646], [7.159, 0.529, 24.652], [5.497, 7.184, 24.653], [6.603, 2.747, 24.662], [4.943, 1.088, 24.652]]}, "structure_relaxed_in_r2scan": {"lattice_angstrom": [[8.308, 0.0, 0.0], [0.0, 8.308, 0.0], [-3.703, 2.619, 40.719]], "species": ["Be", "Be", "Be", "Be", "Be", "Be", "Be", "Be", "Be", "Be", "Be", "Be", "Be", "Be", "Be", "Be", "Be", "Be", "Be", "Be", "Be", "Be", "Be", "Be", "Be", "Be", "Be", "Be", "Be", "Be", "In", "In", "In", "In", "As", "As", "As", "As", "Ga", "Ga", "Ga", "Ga", "As", "As", "As", "As", "In", "In", "In", "In", "As", "As", "As", "As", "Ga", "Ga", "Ga", "Ga", "As", "As", "As", "As", "In", "In", "In", "In", "As", "As", "As", "As", "Ga", "Ga", "Ga", "Ga", "As", "As", "As", "As", "In", "In", "In", "In", "As", "As", "As", "As", "Ga", "Ga", "Ga", "Ga", "As", "As", "As", "As", "In", "In", "In", "In", "Be", "Be", "Be", "Be", "Be", "Be", "Be", "Be", "Be", "Be", "Be", "Be", "Be", "Be", "Be", "Be", "Be", "Be", "Be", "Be", "Be", "Be", "Be", "Be", "Be", "Be", "Be", "Be", "Be", "Be", "Be", "Be", "Be", "Be", "Be", "Be", "Be", "Be", "Be", "Be", "Be", "Be", "Be", "Be", "Be", "Be", "Be", "Be", "Be", "Be", "Be", "Be", "Be", "Be", "Be", "Be", "Be", "Be", "Be", "Be", "Be", "Be", "Be", "Be", "Be", "Be", "Be", "Be", "Be", "Be", "Be", "Be", "Be", "Be", "Be", "Be", "Be", "Be", "Be", "Be", "Be", "Be", "Be", "Be", "Be", "Be", "Be", "Be", "Be", "Be"], "cartesian_positions_angstrom": [[0.493, 3.305, -14.331], [6.047, 6.052, -14.318], [3.851, 6.624, -14.334], [5.475, 8.263, -14.32], [2.718, 2.73, -14.317], [7.707, 7.721, -14.318], [1.605, 7.168, -14.314], [7.154, 1.626, -14.316], [4.934, 2.188, -14.319], [1.056, 1.058, -14.309], [4.372, 4.392, -14.308], [2.152, 4.927, -14.308], [3.264, 0.509, -14.295], [6.576, 3.833, -14.297], [8.271, 5.515, -14.305], [2.594, 6.224, -12.624], [1.408, 2.364, -12.602], [5.857, 1.224, -12.57], [6.439, 7.361, -12.535], [7.543, 2.915, -12.537], [4.761, 5.673, -12.541], [3.664, 1.793, -12.54], [7.006, 5.106, -12.522], [4.216, 7.883, -12.504], [0.327, 6.794, -12.525], [8.08, 0.684, -12.502], [0.885, 4.568, -12.473], [5.306, 3.463, -12.482], [3.101, 4.01, -12.459], [1.998, 0.135, -12.419], [6.344, 2.148, -10.332], [2.206, 2.045, -10.335], [1.929, 6.271, -10.337], [6.101, 6.197, -10.327], [0.095, 2.089, -8.686], [4.045, 6.229, -8.684], [4.248, 2.072, -8.672], [8.201, 6.237, -8.672], [-0.008, 0.012, -7.299], [8.31, 4.156, -7.292], [4.156, -0.006, -7.294], [4.146, 4.155, -7.298], [6.23, 8.309, -5.922], [6.228, 4.154, -5.925], [2.074, 0.001, -5.927], [2.076, 4.154, -5.92], [6.231, 6.231, -4.323], [6.231, 2.077, -4.323], [2.077, 6.231, -4.323], [2.077, 2.077, -4.323], [0.0, 6.231, -2.726], [8.308, 2.077, -2.726], [4.154, 6.231, -2.726], [4.154, 2.077, -2.726], [0.0, 0.0, -1.363], [8.308, 4.154, -1.363], [4.154, 0.0, -1.363], [4.154, 4.154, -1.363], [6.231, 8.308, 0.0], [6.231, 4.154, 0.0], [2.077, 0.0, 0.0], [2.077, 4.154, 0.0], [6.231, 6.231, 1.597], [6.231, 2.077, 1.597], [2.077, 6.231, 1.597], [2.077, 2.077, 1.597], [0.0, 6.231, 3.195], [8.308, 2.077, 3.195], [4.154, 6.231, 3.195], [4.154, 2.077, 3.195], [0.0, 0.0, 4.557], [8.308, 4.154, 4.557], [4.154, 0.0, 4.557], [4.154, 4.154, 4.557], [6.23, 8.296, 5.924], [6.231, 4.141, 5.924], [2.077, 0.004, 5.924], [2.077, 4.158, 5.925], [6.226, 2.062, 7.527], [6.232, 6.216, 7.525], [2.074, 6.238, 7.527], [2.081, 2.082, 7.527], [-0.001, 2.068, 9.118], [4.154, 6.225, 9.122], [-0.002, 6.225, 9.127], [4.153, 2.07, 9.132], [-0.005, 4.14, 10.491], [0.001, -0.002, 10.499], [4.162, 8.294, 10.501], [4.144, 4.154, 10.498], [2.082, 8.196, 11.878], [6.224, 4.241, 11.875], [2.063, 4.043, 11.88], [6.239, 0.089, 11.891], [2.027, 6.091, 13.537], [2.121, 1.93, 13.542], [6.27, 6.337, 13.537], [6.203, 2.202, 13.545], [4.018, 2.037, 15.643], [0.13, 0.927, 15.668], [7.878, 3.14, 15.684], [0.669, 7.036, 15.699], [7.332, 5.338, 15.723], [4.558, 8.121, 15.709], [3.441, 4.255, 15.712], [5.094, 5.901, 15.742], [2.35, 0.368, 15.745], [5.656, 3.702, 15.742], [1.232, 4.795, 15.744], [6.78, 7.582, 15.758], [2.916, 6.486, 15.782], [1.777, 2.634, 15.817], [6.226, 1.444, 15.822], [7.702, 6.618, 17.514], [0.49, 2.186, 17.515], [4.379, 3.305, 17.507], [1.072, -0.005, 17.515], [5.494, 7.188, 17.524], [4.926, 1.089, 17.525], [6.05, 4.973, 17.529], [1.609, 6.081, 17.528], [2.723, 1.648, 17.526], [8.263, 4.409, 17.524], [6.596, 2.76, 17.531], [3.827, 5.514, 17.53], [2.183, 3.887, 17.543], [3.282, 7.752, 17.536], [7.172, 0.533, 17.544], [5.11, 5.91, 19.303], [3.447, 4.249, 19.305], [4.555, 8.125, 19.304], [2.893, 6.467, 19.306], [1.23, 4.801, 19.304], [4.0, 2.035, 19.294], [2.338, 0.371, 19.303], [0.676, 7.022, 19.296], [7.323, 5.355, 19.3], [5.658, 3.692, 19.301], [1.782, 2.59, 19.305], [0.126, 0.924, 19.301], [6.768, 7.569, 19.306], [7.874, 3.14, 19.299], [6.216, 1.477, 19.306], [3.831, 5.524, 21.079], [2.169, 3.859, 21.079], [3.277, 7.738, 21.081], [1.618, 6.075, 21.083], [8.262, 4.415, 21.08], [2.724, 1.646, 21.079], [1.063, 8.291, 21.078], [7.708, 6.629, 21.078], [6.047, 4.966, 21.078], [4.386, 3.308, 21.077], [0.51, 2.199, 21.077], [7.155, 0.537, 21.078], [5.495, 7.183, 21.081], [6.6, 2.75, 21.083], [4.941, 1.092, 21.08], [5.105, 5.908, 22.855], [3.446, 4.248, 22.854], [4.555, 8.124, 22.859], [2.89, 6.462, 22.861], [1.228, 4.8, 22.857], [3.998, 2.031, 22.853], [2.337, 0.371, 22.852], [0.676, 7.014, 22.855], [7.321, 5.355, 22.854], [5.662, 3.691, 22.856], [1.784, 2.584, 22.858], [0.122, 0.923, 22.854], [6.769, 7.569, 22.858], [7.876, 3.137, 22.858], [6.215, 1.478, 22.859], [3.828, 5.522, 24.63], [2.17, 3.86, 24.628], [3.283, 7.735, 24.636], [1.615, 6.076, 24.637], [8.261, 4.41, 24.635], [2.727, 1.646, 24.632], [1.063, 8.288, 24.63], [7.71, 6.627, 24.636], [6.044, 4.967, 24.629], [4.386, 3.305, 24.632], [0.508, 2.2, 24.625], [7.158, 0.535, 24.628], [5.494, 7.186, 24.631], [6.604, 2.754, 24.642], [4.938, 1.092, 24.631]]}}, {"contact_face": "(10-11)", "contact_strains_percent": [4.8, 2.1], "area_angstrom2": 69.0, "formula": "As31Be112Ga16In15", "electron_barrier_eV": -0.1, "hole_barrier_eV": 0.62, "interface_energy_J_per_m2": 1.82, "k_mesh": [4, 4, 1], "largest_force_eV_per_angstrom": 0.083, "relaxation_settled": true, "thickest_mixed_layer_angstrom": 0.0, "contact_atoms": 112, "contact_atoms_over_3.6_angstrom_from_the_semiconductors": 78, "structure_from_the_learned_potential": {"lattice_angstrom": [[-8.308, 0.0, 0.0], [-4.154, -8.308, 0.0], [-1.675, 3.879, 36.805]], "species": ["Be", "Be", "Be", "Be", "Be", "Be", "Be", "Be", "Be", "Be", "Be", "Be", "Be", "Be", "Be", "Be", "Be", "Be", "Be", "Be", "Be", "Be", "Be", "Be", "Be", "Be", "Be", "Be", "As", "As", "As", "As", "In", "In", "Ga", "Ga", "Ga", "Ga", "As", "As", "As", "As", "In", "In", "In", "In", "As", "As", "As", "As", "Ga", "Ga", "Ga", "Ga", "As", "As", "As", "As", "In", "In", "In", "In", "As", "As", "As", "As", "Ga", "Ga", "Ga", "Ga", "As", "As", "As", "As", "In", "In", "In", "In", "As", "As", "As", "As", "Ga", "Ga", "Ga", "In", "As", "As", "Ga", "As", "Be", "Be", "Be", "Be", "Be", "Be", "Be", "Be", "Be", "Be", "Be", "Be", "Be", "Be", "Be", "Be", "Be", "Be", "Be", "Be", "Be", "Be", "Be", "Be", "Be", "Be", "Be", "Be", "Be", "Be", "Be", "Be", "Be", "Be", "Be", "Be", "Be", "Be", "Be", "Be", "Be", "Be", "Be", "Be", "Be", "Be", "Be", "Be", "Be", "Be", "Be", "Be", "Be", "Be", "Be", "Be", "Be", "Be", "Be", "Be", "Be", "Be", "Be", "Be", "Be", "Be", "Be", "Be", "Be", "Be", "Be", "Be", "Be", "Be", "Be", "Be", "Be", "Be", "Be", "Be", "Be", "Be", "Be", "Be"], "cartesian_positions_angstrom": [[-8.314, -5.358, -12.988], [-8.314, -2.973, -12.988], [-4.151, -6.516, -12.978], [-8.328, -0.607, -13.014], [-4.153, -1.814, -12.977], [-8.328, -7.724, -13.012], [-4.155, -4.168, -13.038], [-10.215, -6.532, -12.658], [-1.908, -1.799, -12.656], [-6.054, -5.328, -12.665], [-10.194, -4.168, -12.603], [-6.062, -7.734, -12.662], [-6.063, -0.596, -12.662], [-6.054, -3.004, -12.666], [-7.354, -4.164, -11.284], [-11.522, -7.721, -11.318], [-3.211, -0.611, -11.315], [-3.248, -5.308, -11.32], [-3.249, -3.025, -11.328], [-7.373, -1.732, -11.381], [-7.373, -6.597, -11.379], [-9.228, -5.352, -10.911], [-5.118, -6.498, -10.922], [-9.228, -2.977, -10.91], [-5.118, -1.838, -10.915], [-0.977, -0.532, -11.038], [-9.287, -7.802, -11.038], [-5.123, -4.164, -11.059], [-9.853, -6.733, -9.195], [-4.086, -6.28, -8.844], [-9.858, -1.593, -9.195], [-4.091, -2.039, -8.837], [-7.049, -2.56, -9.059], [-7.042, -5.772, -9.057], [-7.93, -4.162, -7.097], [-3.928, -4.157, -7.417], [-4.552, 0.004, -7.392], [-0.401, -0.011, -7.396], [-1.857, -4.155, -6.01], [-5.879, -4.156, -5.818], [-6.559, -0.046, -5.965], [-2.403, 0.046, -5.966], [-10.385, -6.231, -4.323], [-6.231, -6.231, -4.323], [-6.231, -2.077, -4.323], [-2.077, -2.077, -4.323], [-8.308, -6.231, -2.726], [-4.154, -6.231, -2.726], [-4.154, -2.077, -2.726], [-8.308, -2.077, -2.726], [-8.308, -4.154, -1.363], [-4.154, -4.154, -1.363], [-4.154, 0.0, -1.363], [0.0, 0.0, -1.363], [-2.077, -4.154, 0.0], [-6.231, -4.154, 0.0], [-6.231, 0.0, 0.0], [-2.077, 0.0, 0.0], [-10.385, -6.231, 1.597], [-6.231, -6.231, 1.597], [-6.231, -2.077, 1.597], [-2.077, -2.077, 1.597], [-8.308, -6.231, 3.195], [-4.154, -6.231, 3.195], [-4.154, -2.077, 3.195], [-8.308, -2.077, 3.195], [-8.308, -4.154, 4.557], [-4.154, -4.154, 4.557], [-4.154, 0.0, 4.557], [0.0, 0.0, 4.557], [-2.071, -4.121, 5.904], [-6.235, -4.165, 5.943], [-6.225, -0.033, 5.923], [-2.086, 0.004, 5.966], [-10.326, -6.219, 7.42], [-6.264, -2.094, 7.541], [-2.114, -2.09, 7.552], [-6.246, -6.218, 7.573], [-4.047, -6.266, 9.047], [-8.338, -2.055, 9.176], [-8.369, -6.219, 9.14], [-4.199, -2.203, 9.179], [-4.175, -8.256, 10.456], [-4.111, -4.287, 10.481], [-8.341, -4.153, 10.475], [-4.001, -0.086, 10.762], [-6.293, -4.794, 11.88], [-2.104, -3.951, 12.018], [-5.921, -7.54, 12.013], [-6.362, -0.218, 12.056], [-3.232, -2.619, 13.552], [-3.222, -0.259, 13.57], [-7.372, -6.198, 13.586], [-7.402, -1.498, 13.605], [-7.398, -3.814, 13.613], [-11.586, -7.362, 13.634], [-3.23, -5.063, 13.644], [-5.14, -1.458, 13.796], [-9.299, -2.643, 13.814], [-5.179, -3.856, 13.818], [-9.339, -7.382, 13.827], [-9.332, -5.033, 13.847], [-5.086, -6.235, 13.98], [-0.988, -0.269, 13.997], [-6.426, -2.658, 15.254], [-2.294, -1.479, 15.257], [-10.59, -6.21, 15.286], [-6.436, -5.027, 15.311], [-6.452, -7.381, 15.317], [-2.284, -3.825, 15.316], [-6.443, -0.294, 15.322], [-4.208, -0.265, 15.565], [-8.362, -3.854, 15.592], [-4.181, -2.666, 15.598], [-4.192, -4.998, 15.617], [-8.34, -6.208, 15.614], [-8.328, -1.467, 15.625], [-4.175, -7.424, 15.666], [-5.489, -1.466, 16.994], [-1.345, -0.293, 16.994], [-9.648, -7.406, 16.999], [-5.488, -3.831, 17.0], [-1.342, -2.663, 17.004], [-5.498, -6.204, 17.016], [-9.645, -5.028, 17.006], [-3.235, -1.46, 17.308], [-7.389, -0.283, 17.342], [-7.391, -7.404, 17.328], [-3.238, -3.839, 17.327], [-7.388, -2.659, 17.31], [-3.228, -6.212, 17.332], [-7.39, -5.024, 17.326], [-4.533, -2.645, 18.699], [-8.691, -1.478, 18.701], [-4.532, -0.282, 18.712], [-4.535, -5.028, 18.711], [-8.688, -3.84, 18.71], [-4.539, -7.398, 18.704], [-8.687, -6.217, 18.704], [-2.278, -2.653, 19.032], [-6.433, -1.472, 19.029], [-2.284, -0.285, 19.023], [-10.588, -5.029, 19.03], [-6.435, -3.839, 19.023], [-10.587, -7.401, 19.034], [-6.431, -6.214, 19.042], [-3.581, -3.842, 20.407], [-7.735, -2.656, 20.413], [-3.578, -1.468, 20.415], [-3.582, -6.216, 20.414], [-7.734, -5.028, 20.409], [-7.736, -0.284, 20.399], [-7.732, -7.406, 20.416], [-9.633, -3.847, 20.74], [-5.48, -2.662, 20.729], [-1.323, -1.464, 20.729], [-9.633, -6.212, 20.733], [-5.478, -5.026, 20.742], [-5.476, -0.283, 20.743], [-5.476, -7.412, 20.733], [-2.632, -5.04, 22.117], [-6.786, -3.836, 22.116], [-2.628, -2.65, 22.105], [-10.938, -7.4, 22.104], [-6.782, -6.227, 22.106], [-6.783, -1.479, 22.103], [-2.621, -0.285, 22.125], [-8.676, -5.042, 22.435], [-4.523, -3.835, 22.433], [-8.675, -2.653, 22.452], [-8.671, -7.403, 22.443], [-4.52, -6.224, 22.454], [-4.516, -1.476, 22.441], [-0.365, -0.286, 22.419]]}, "structure_relaxed_in_r2scan": {"lattice_angstrom": [[-8.308, 0.0, 0.0], [-4.154, -8.308, 0.0], [-1.656, 3.863, 36.788]], "species": ["Be", "Be", "Be", "Be", "Be", "Be", "Be", "Be", "Be", "Be", "Be", "Be", "Be", "Be", "Be", "Be", "Be", "Be", "Be", "Be", "Be", "Be", "Be", "Be", "Be", "Be", "Be", "Be", "As", "As", "As", "As", "In", "In", "Ga", "Ga", "Ga", "Ga", "As", "As", "As", "As", "In", "In", "In", "In", "As", "As", "As", "As", "Ga", "Ga", "Ga", "Ga", "As", "As", "As", "As", "In", "In", "In", "In", "As", "As", "As", "As", "Ga", "Ga", "Ga", "Ga", "As", "As", "As", "As", "In", "In", "In", "In", "As", "As", "As", "As", "Ga", "Ga", "Ga", "In", "As", "As", "Ga", "As", "Be", "Be", "Be", "Be", "Be", "Be", "Be", "Be", "Be", "Be", "Be", "Be", "Be", "Be", "Be", "Be", "Be", "Be", "Be", "Be", "Be", "Be", "Be", "Be", "Be", "Be", "Be", "Be", "Be", "Be", "Be", "Be", "Be", "Be", "Be", "Be", "Be", "Be", "Be", "Be", "Be", "Be", "Be", "Be", "Be", "Be", "Be", "Be", "Be", "Be", "Be", "Be", "Be", "Be", "Be", "Be", "Be", "Be", "Be", "Be", "Be", "Be", "Be", "Be", "Be", "Be", "Be", "Be", "Be", "Be", "Be", "Be", "Be", "Be", "Be", "Be", "Be", "Be", "Be", "Be", "Be", "Be", "Be", "Be"], "cartesian_positions_angstrom": [[-8.335, -5.359, -12.989], [-8.342, -2.968, -12.993], [-4.166, -6.512, -12.969], [-8.358, -0.617, -13.015], [-4.168, -1.81, -12.976], [-8.354, -7.705, -13.019], [-4.178, -4.155, -13.036], [-10.233, -6.529, -12.65], [-1.922, -1.801, -12.641], [-6.066, -5.328, -12.662], [-10.206, -4.162, -12.572], [-6.079, -7.73, -12.657], [-6.074, -0.595, -12.654], [-6.067, -3.005, -12.667], [-7.377, -4.174, -11.285], [-11.555, -7.725, -11.329], [-3.256, -0.596, -11.34], [-3.271, -5.31, -11.323], [-3.272, -3.011, -11.312], [-7.388, -1.739, -11.409], [-7.39, -6.587, -11.4], [-9.236, -5.346, -10.93], [-5.137, -6.501, -10.959], [-9.23, -2.986, -10.932], [-5.132, -1.83, -10.96], [-1.002, -0.513, -11.047], [-9.312, -7.81, -11.053], [-5.146, -4.161, -11.071], [-9.907, -6.725, -9.215], [-4.157, -6.265, -8.856], [-9.846, -1.601, -9.184], [-4.102, -2.037, -8.88], [-7.094, -2.596, -9.068], [-7.116, -5.793, -9.042], [-7.89, -4.176, -7.073], [-3.916, -4.15, -7.457], [-4.501, 0.03, -7.418], [-0.349, -0.019, -7.4], [-1.841, -4.155, -6.008], [-5.837, -4.152, -5.789], [-6.518, -0.029, -5.957], [-2.372, 0.023, -5.956], [-10.385, -6.231, -4.323], [-6.231, -6.231, -4.323], [-6.231, -2.077, -4.323], [-2.077, -2.077, -4.323], [-8.308, -6.231, -2.726], [-4.154, -6.231, -2.726], [-4.154, -2.077, -2.726], [-8.308, -2.077, -2.726], [-8.308, -4.154, -1.363], [-4.154, -4.154, -1.363], [-4.154, 0.0, -1.363], [0.0, 0.0, -1.363], [-2.077, -4.154, 0.0], [-6.231, -4.154, 0.0], [-6.231, 0.0, 0.0], [-2.077, 0.0, 0.0], [-10.385, -6.231, 1.597], [-6.231, -6.231, 1.597], [-6.231, -2.077, 1.597], [-2.077, -2.077, 1.597], [-8.308, -6.231, 3.195], [-4.154, -6.231, 3.195], [-4.154, -2.077, 3.195], [-8.308, -2.077, 3.195], [-8.308, -4.154, 4.557], [-4.154, -4.154, 4.557], [-4.154, 0.0, 4.557], [0.0, 0.0, 4.557], [-2.076, -4.115, 5.889], [-6.24, -4.156, 5.929], [-6.23, -0.033, 5.913], [-2.092, 0.0, 5.954], [-10.354, -6.214, 7.412], [-6.273, -2.09, 7.555], [-2.121, -2.095, 7.563], [-6.285, -6.214, 7.56], [-4.095, -6.276, 9.002], [-8.35, -2.048, 9.178], [-8.406, -6.209, 9.116], [-4.209, -2.211, 9.17], [-4.186, -8.239, 10.479], [-4.105, -4.316, 10.464], [-8.349, -4.156, 10.484], [-4.009, -0.071, 10.752], [-6.303, -4.806, 11.889], [-2.132, -3.954, 12.026], [-5.972, -7.547, 12.01], [-6.38, -0.208, 12.048], [-3.214, -2.605, 13.574], [-3.223, -0.263, 13.623], [-7.373, -6.193, 13.628], [-7.376, -1.501, 13.62], [-7.392, -3.808, 13.648], [-11.558, -7.372, 13.676], [-3.23, -5.06, 13.677], [-5.117, -1.459, 13.844], [-9.264, -2.627, 13.859], [-5.154, -3.863, 13.881], [-9.321, -7.383, 13.878], [-9.319, -5.03, 13.892], [-5.071, -6.253, 13.993], [-0.976, -0.247, 14.005], [-6.411, -2.653, 15.251], [-2.276, -1.465, 15.259], [-10.578, -6.208, 15.284], [-6.426, -5.022, 15.322], [-6.433, -7.384, 15.334], [-2.273, -3.817, 15.31], [-6.418, -0.286, 15.33], [-4.19, -0.255, 15.596], [-8.342, -3.854, 15.61], [-4.156, -2.671, 15.599], [-4.169, -5.0, 15.644], [-8.32, -6.208, 15.621], [-8.305, -1.44, 15.628], [-4.17, -7.424, 15.662], [-5.479, -1.456, 16.98], [-1.33, -0.281, 17.001], [-9.636, -7.41, 16.994], [-5.48, -3.827, 16.991], [-1.331, -2.652, 16.984], [-5.488, -6.207, 17.011], [-9.641, -5.013, 16.992], [-3.211, -1.457, 17.305], [-7.376, -0.275, 17.337], [-7.37, -7.401, 17.33], [-3.219, -3.832, 17.324], [-7.367, -2.652, 17.305], [-3.211, -6.216, 17.33], [-7.373, -5.023, 17.328], [-4.529, -2.648, 18.688], [-8.688, -1.465, 18.685], [-4.524, -0.28, 18.708], [-4.534, -5.022, 18.692], [-8.683, -3.835, 18.695], [-4.531, -7.404, 18.702], [-8.686, -6.214, 18.693], [-2.272, -2.655, 19.019], [-6.428, -1.476, 19.025], [-2.269, -0.29, 19.035], [-10.578, -5.03, 19.033], [-6.426, -3.842, 19.024], [-10.584, -7.404, 19.027], [-6.423, -6.221, 19.036], [-3.575, -3.836, 20.399], [-7.731, -2.654, 20.4], [-3.575, -1.471, 20.404], [-3.577, -6.226, 20.4], [-7.733, -5.028, 20.395], [-7.733, -0.283, 20.396], [-7.726, -7.408, 20.408], [-9.63, -3.851, 20.732], [-5.482, -2.665, 20.722], [-1.318, -1.474, 20.725], [-9.633, -6.222, 20.731], [-5.476, -5.038, 20.742], [-5.471, -0.291, 20.749], [-5.473, -7.42, 20.732], [-2.639, -5.046, 22.106], [-6.792, -3.847, 22.112], [-2.624, -2.661, 22.105], [-10.934, -7.408, 22.108], [-6.781, -6.234, 22.1], [-6.782, -1.488, 22.104], [-2.63, -0.296, 22.122], [-8.681, -5.045, 22.442], [-4.526, -3.845, 22.436], [-8.675, -2.665, 22.447], [-8.668, -7.413, 22.437], [-4.522, -6.246, 22.456], [-4.517, -1.492, 22.441], [-0.368, -0.295, 22.418]]}}], "notes_on_the_results": {"notes": ["at electron barriers under 0.17 eV the Fermi level is inside r²SCAN's own conduction band, whose electrons may hold the barrier up", "the search could add or remove atoms at the chemical potentials given, as if from a reservoir, and the interface energy includes what that gained; had the two crystals been their only source, with pure elements left over or the alloy's proportions shifted, the same cells would give 1.71 J/m², or less if those elements reacted in turn", "along (001) this ordered alloy is a stack of pure planes, and the search tried only three of each face's four endings, so which parent compound's layer meets the contact, and a surplus of up to a plane, may come from that limit or from only a slight preference", "the calculated gap is 0.2 to 0.4 eV narrower than the measured one"]}, "run_times": ["structure search with the learned potential PET-MAD, 2 runs (174 to 188 atoms): 628 to 980 s each on 16 vCPUs (Intel Xeon).", "r²SCAN relaxation of a contact's cell in our DFT code, 2 runs (174 to 188 atoms): 72 to 86 s each on 16 vCPUs (AMD EPYC).", "r²SCAN single point of a contact's cell in our DFT code (188 atoms): 83 s on 32 vCPUs (AMD EPYC).", "r²SCAN single point of the bulk semiconductor in our DFT code (4 atoms): 7 s on 16 vCPUs (Intel Xeon).", "r²SCAN single points of the bulk references in our DFT code, 4 runs (1 to 4 atoms): 4 to 9 s each on 8 vCPUs (AMD EPYC, Intel Xeon).", "r²SCAN single points of the bulk references in our DFT code (2 atoms): 6 s on 16 vCPUs (AMD EPYC).", "r²SCAN single point of a contact's cell in our DFT code (174 atoms): 332 s on 16 vCPUs (Intel Xeon)."]}